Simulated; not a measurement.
{"material": "amorphous LaAlO₃", "defect": "interstitial H", "method": "These results are calculated by density functional theory, in the hybrid HSE06 unless a key names another functional. The film is modelled by 6 periodic cells, with no surface, which were chosen from 8 for a low energy and a wide gap. First the learned potential PET-MAD-S 1.6 quenched them from the melt at about 60 K/ps, with springs to keep hot anions from pairing. r²SCAN then aged each by keeping whichever of over 100 local disturbances lowered it, and r²SCAN+rVV10 relaxed it to zero stress. Plain r²SCAN then relaxed its atoms once more. Each site is a random hollow of a cell. The film only relaxes about the defect, and isn't melted or annealed with it, so an impurity that was there during growth may be bonded otherwise. The search can move the defect by a bond or more, and to another place at each charge. Our plane-wave PAW DFT code relaxed each charge at fixed volume and spin, first in r²SCAN (500 eV) from distorted starts and from the neighbouring charges' structures, and then in HSE06 (450 eV) from the best of those, at the k-point (¼, ¼, ¼), with Γ too for the band edges. Spin–orbit coupling and zero-point motion are left out. Charged cells have Kumagai and Oba's correction, and vertical levels that of Gake et al., both in our own code, with the film's dielectric constants from perturbation theory in r²SCAN, at Γ in one to three of its cells.", "known_error": "In our tests, mostly on vacancies, H and main-group guests in oxides and nitrides, a site's thermodynamic level in HSE06 moved by 0.05 eV in VASP at the same structures (root mean square), by 0.2 in a cell four times as large, and by 0.2 with 60% more starts, which moved a mean of six sites by 0.1. Most hardly moved, and a few by 1 eV or more. Those starts moved HSE06's vertical levels by 0.4 eV, and formation energies in both HSE06 and r²SCAN by 0.2, apart from two sites in Si₃N₄. Where we compared them, HSE06's gaps of such cells lay from about 1.5 eV under measured ones (SiO₂ and AlN) to about 1 over (Nb₂O₅), so whether a level near an edge is in a real film's gap isn't settled.", "check_against_measurements": "In HSE06, eleven vertical levels in amorphous oxides were 0.9 eV from measured absorption, photoemission and detrapping energies (root mean square), which misses our bar of 0.6, though an absorption also has the attraction that these leave out. The error in a change was 1.2 eV, against 2.1 for predicting none. HSE06's thermodynamic levels in two silicate glasses failed against redox potentials in melts: under 80% of pairs were in order, and changes were worse than predicting none. A melt compensates each charge and these cells don't, and the errors follow the defect's charge, by about 1 eV for each unit.", "definitions": "A level is the Fermi level at which two relaxed charges are equal in energy, whatever barrier lies between them. A vertical level keeps the atoms of its first charge, and has no attraction between electron and hole. Each method's edges are its own highest filled and lowest empty levels of the same cell with nothing added. They can be tail states, and they and the film's own traps can lie on the miscoordinated atoms that a fast quench leaves. U is the level at which a charge gains an electron less that at which it loses one. It is given only at sites where every carrier is on or beside the defect, so its mean needn't be the difference of the mean levels. A carrier counts as spread if under about half of it lies in a sphere of 15 atoms' volume. So small a cell can't hold a shallow, hydrogen-like state. A state with no unpaired electron is spin-restricted. Each method has its own state of each charge, which is the lowest that it found, except that one with a spread carrier has to be 0.7 eV lower to count, and one with a carrier trapped elsewhere 0.5 eV. Charges that weren't tried can be lower, as the film itself can trap further carriers. A bond is any contact within 0.45 Å of the covalent radii's sum that no third atom bridges at over 80°. Formation energies have the Fermi level at the method's own valence edge, and exchange atoms with H₂ molecules. They leave out what the glass itself gained, where undoing the defect shows a gain. An atom's spin or share is that in its Voronoi cell.", "charges_tried": ["+1", "0", "−1"], "site": "2 of 6", "place_angstrom": [2.99, 11.01, 2.94], "the_host_cells_atoms_by_number_of_bonds_in_r2scan": {"Al": {"4": 21}, "La": {"6": 4, "7": 9, "8": 5, "9": 3}, "O": {"3": 17, "4": 43, "5": 3}}, "structure_before_relaxing_made_from_the_r2scan_host": {"lattice_angstrom": [[11.411, -0.065, 0.473], [-0.072, 11.292, -0.058], [0.481, -0.054, 11.593]], "positions_angstrom": {"Al1": [11.92, 5.52, 1.99], "Al2": [7.65, 8.76, 8.84], "Al3": [3.62, 9.73, 10.02], "Al4": [2.26, 4.85, 5.57], "Al5": [9.8, 1.09, 1.59], "Al6": [4.79, 3.87, 7.69], "Al7": [2.15, 7.43, 3.64], "Al8": [1.24, 0.4, 2.74], "Al9": [10.94, 6.61, 10.83], "Al10": [7.54, 11.59, 9.66], "Al11": [1.24, 2.41, 1.08], "Al12": [5.51, 10.56, 7.52], "Al13": [8.91, 5.59, 6.35], "Al14": [5.72, 2.47, 2.83], "Al15": [5.04, 7.95, 3.65], "Al16": [11.21, 4.38, 7.81], "Al17": [11.03, 9.11, 3.89], "Al18": [5.98, 10.92, 4.45], "Al19": [9.51, 6.64, 3.52], "Al20": [9.07, 0.08, 4.43], "Al21": [2.03, 7.95, 8.75], "La22": [8.03, 2.12, 7.08], "La23": [11.22, 7.58, 7.05], "La24": [10.89, 3.4, 4.6], "La25": [10.33, 2.48, 10.2], "La26": [11.61, 0.79, 6.89], "La27": [2.59, 9.81, 5.88], "La28": [4.68, 11.22, 0.88], "La29": [6.4, 4.93, 4.74], "La30": [2.49, 4.85, 9.91], "La31": [4.94, 7.1, 7.62], "La32": [2.52, 1.21, 9.29], "La33": [8.25, 9.52, 1.08], "La34": [7.91, 5.55, 9.33], "La35": [8.18, 4.66, 1.39], "La36": [7.71, 8.44, 5.52], "La37": [4.89, 7.22, 0.02], "La38": [5.85, 3.12, 10.69], "La39": [0.9, 8.65, 0.45], "La40": [3.65, 1.87, 5.25], "La41": [10.57, 10.08, 9.61], "La42": [3.56, 4.71, 2.23], "O43": [9.11, 0.75, 8.87], "O44": [8.82, 0.12, 2.7], "O45": [9.65, 6.81, 5.29], "O46": [10.56, 2.89, 7.22], "O47": [4.68, 3.48, 3.88], "O48": [9.83, 9.89, 4.88], "O49": [9.22, 5.48, -0.69], "O50": [0.68, 5.33, 6.11], "O51": [7.92, 3.22, 9.22], "O52": [4.08, 0.08, 10.56], "O53": [10.43, 5.29, 2.9], "O54": [11.34, 1.49, 2.53], "O55": [7.36, 6.26, 6.75], "O56": [5.52, 7.23, 5.2], "O57": [8.68, 4.12, 5.49], "O58": [3.75, 9.01, 11.64], "O59": [9.81, 11.26, 0.18], "O60": [1.78, 3.25, 4.93], "O61": [10.53, 8.25, 11.41], "O62": [6.6, 7.56, 9.55], "O63": [9.93, 1.41, 5.13], "O64": [9.84, 5.5, 7.81], "O65": [6.07, 9.25, 0.84], "O66": [1.69, 0.32, 4.42], "O67": [11.75, 6.11, 0.35], "O68": [5.41, 0.83, 3.42], "O69": [0.8, 8.3, 4.4], "O70": [10.1, 8.11, 2.78], "O71": [1.58, 6.9, 2.04], "O72": [3.97, 3.02, 9.0], "O73": [4.21, 9.69, 8.34], "O74": [3.37, 7.13, 9.54], "O75": [4.88, 10.88, 5.86], "O76": [2.4, 1.2, 1.7], "O77": [0.5, 7.11, 8.93], "O78": [2.4, 7.83, 7.04], "O79": [4.92, 2.62, 1.3], "O80": [9.18, 8.35, 8.1], "O81": [8.06, 9.93, 10.06], "O82": [2.54, 0.83, 6.97], "O83": [7.84, 6.34, 3.25], "O84": [6.92, 0.94, 11.19], "O85": [3.41, 8.65, 3.8], "O86": [6.45, 0.52, 8.38], "O87": [5.79, 3.03, 6.52], "O88": [11.96, 4.01, 9.31], "O89": [1.6, 2.62, 10.98], "O90": [6.64, 9.19, 7.42], "O91": [9.86, 2.6, 12.53], "O92": [7.56, -0.02, 5.32], "O93": [5.54, 5.1, 8.67], "O94": [6.94, 5.09, 11.51], "O95": [2.67, 5.9, 4.26], "O96": [6.22, 9.33, 3.75], "O97": [4.9, 6.7, 2.41], "O98": [0.39, 9.89, 7.0], "O99": [1.85, 9.47, 9.71], "O100": [3.58, 5.05, -0.03], "O101": [11.72, 0.84, 9.28], "O102": [1.25, 4.02, 1.84], "O103": [11.96, 10.05, 2.72], "O104": [3.56, 4.73, 6.75], "O105": [7.18, 3.36, 3.02], "H106": [2.99, 11.01, 2.94]}}, "gap_in_hse06_ev": 5.29, "gap_in_r2scan_ev": 4.23, "levels": [{"charges": "+1/0", "above_valence_edge_in_hse06_ev": 4.88, "below_conduction_edge_in_hse06_ev": 0.42, "above_valence_edge_in_r2scan_ev": 4.1}, {"charges": "0/−1", "above_valence_edge_in_hse06_ev": 1.48, "below_conduction_edge_in_hse06_ev": 3.81, "above_valence_edge_in_r2scan_ev": 0.81}, {"charges": "+1/−1", "above_valence_edge_in_hse06_ev": 3.18, "below_conduction_edge_in_hse06_ev": 2.12, "above_valence_edge_in_r2scan_ev": 2.46}], "vertical_levels": [{"from_charge": "0", "to_charge": "+1", "above_valence_edge_in_hse06_ev": 3.05, "below_conduction_edge_in_hse06_ev": 2.25}], "u_by_charge_in_hse06_ev": {"0": -3.4}, "states_in_hse06": [{"charge": "+1", "unpaired_electrons": 0, "carriers": "on or beside the defect", "lowest_of_the_charges_tried_at_fermi_levels": "below 3.18 eV", "formation_energy_in_hse06_ev": -2.7, "formation_energy_in_r2scan_ev": -1.98, "correction_included_in_hse06_ev": 0.09, "bonds_of_the_added_H": "O at 0.96, La at 2.80 Å", "other_minima": [{"uncorrected_energy_over_this_in_hse06_ev": 0.4, "unpaired_electrons": 0}], "unpaired_electrons_tried_in_either_method": [0], "starts": {"HSE06": 2, "r²SCAN": 25}, "largest_force_ev_per_angstrom": 0.019, "relaxed_positions_of_atoms_that_moved_over_0.15_angstrom": {"Al3": [3.53, 9.42, 10.05], "Al5": [9.9, 0.9, 1.55], "Al9": [10.92, 6.41, 10.77], "La28": [4.78, 11.42, 0.86], "La30": [2.49, 4.69, 9.97], "La32": [2.62, 1.0, 9.31], "La33": [8.14, 9.39, 1.14], "La35": [8.27, 4.51, 1.37], "La37": [5.0, 7.1, 0.04], "La39": [0.44, 8.68, 0.45], "O49": [9.29, 5.18, -0.8], "O52": [3.97, -0.28, 10.77], "O58": [3.48, 8.65, 11.82], "O59": [10.03, 10.83, 0.36], "O61": [10.28, 7.97, 11.37], "O73": [4.02, 9.89, 8.32], "O74": [3.51, 7.54, 9.57], "O83": [7.86, 6.27, 3.11], "O84": [6.87, 1.04, 11.08], "O89": [1.85, 2.59, 10.99], "O91": [9.89, 2.35, 12.39], "O99": [1.71, 9.39, 9.79], "H106": [3.2, 9.12, 1.07]}}, {"charge": "0", "unpaired_electrons": 1, "carriers": "on or beside the defect", "formation_energy_in_hse06_ev": 2.17, "formation_energy_in_r2scan_ev": 2.13, "bonds_of_the_added_H": "O at 1.02 Å", "atoms_with_most_spin": [{"atom": "H106", "spin": 0.4}], "other_minima": [{"uncorrected_energy_over_this_in_hse06_ev": 0.1, "unpaired_electrons": 1}], "unpaired_electrons_tried_in_either_method": [1], "starts": {"HSE06": 2, "r²SCAN": 27}, "largest_force_ev_per_angstrom": 0.013, "relaxed_positions_of_atoms_that_moved_over_0.15_angstrom": {"Al15": [5.17, 7.83, 3.6], "La26": [11.42, 0.7, 6.92], "La27": [2.55, 9.86, 6.03], "La40": [3.35, 1.65, 4.82], "O46": [10.67, 2.92, 7.11], "O49": [9.17, 5.62, -0.64], "O50": [0.81, 5.38, 6.23], "O52": [3.94, 0.14, 10.63], "O59": [9.67, 11.33, 0.12], "O60": [1.82, 3.35, 4.82], "O63": [9.77, 1.43, 5.16], "O66": [1.27, 0.43, 4.43], "O68": [5.53, 0.81, 3.33], "O76": [2.39, 1.37, 1.93], "O82": [2.44, 0.83, 6.84], "O87": [5.96, 3.15, 6.57], "O104": [3.68, 4.83, 6.73], "H106": [3.37, 9.49, 3.34]}}, {"charge": "−1", "unpaired_electrons": 0, "lowest_of_the_charges_tried_at_fermi_levels": "above 3.18 eV", "formation_energy_in_hse06_ev": 3.65, "formation_energy_in_r2scan_ev": 2.93, "correction_included_in_hse06_ev": 0.09, "bonds_of_the_added_H": "Al at 1.64, La at 2.41 Å", "other_minima": [{"uncorrected_energy_over_this_in_hse06_ev": 0.69, "unpaired_electrons": 0}], "unpaired_electrons_tried_in_either_method": [0], "starts": {"HSE06": 2, "r²SCAN": 19}, "largest_force_ev_per_angstrom": 0.019, "relaxed_positions_of_atoms_that_moved_over_0.15_angstrom": {"Al1": [11.88, 5.7, 1.99], "Al5": [9.51, 1.34, 1.51], "Al8": [1.86, 0.06, 2.76], "Al9": [10.95, 6.9, 10.91], "Al11": [0.96, 2.54, 1.13], "La24": [10.84, 3.36, 4.46], "La26": [11.74, 0.9, 6.87], "La28": [4.86, 11.1, 0.85], "La30": [2.43, 4.83, 10.06], "La33": [8.43, 9.62, 1.08], "La39": [1.11, 8.82, 0.52], "O44": [8.72, 0.24, 2.68], "O46": [10.55, 2.87, 7.39], "O49": [9.04, 6.04, -0.53], "O54": [10.86, 2.06, 2.42], "O58": [3.94, 8.92, 11.49], "O59": [9.64, 11.5, 0.11], "O60": [1.66, 3.15, 5.01], "O61": [10.77, 8.57, 11.49], "O65": [6.23, 9.23, 0.87], "O66": [1.99, 0.23, 4.49], "O67": [11.76, 6.3, 0.36], "O74": [3.3, 6.99, 9.46], "O76": [2.13, 1.51, 1.87], "O77": [0.39, 7.31, 8.93], "O82": [2.62, 0.91, 7.08], "O85": [3.39, 8.53, 4.01], "O88": [11.84, 4.15, 9.44], "O91": [9.41, 2.73, 12.28], "O95": [2.51, 5.8, 4.22], "O102": [1.23, 4.21, 1.72], "O103": [11.84, 10.22, 2.76], "O104": [3.57, 4.58, 6.66], "H106": [2.93, 10.35, 2.08]}}]}